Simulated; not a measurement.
{"formula": "BaFe12O19", "space_group": "P6_3/mmc", "property": "phonon spectrum", "method": {"name": "harmonic phonons by finite displacements in r²SCAN+U", "program": "Our DFT code for the forces and phonopy 4.13 for the interpolation, with our own scripts for the force constants and sums", "known_error": "In our tests of r²SCAN, 11 of 136 crystals with a measured structure had an imaginary mode, and in 7 crystals whose lowest mode was at 20i to 73i cm⁻¹, VASP's lay within 9 cm⁻¹ of it."}, "notes": ["The force constants are from frozen waves at 4 distinct wavevectors, on a superlattice that is at least 11 Å across.", "The LO–TO splitting is from Born charges and ε∞ found by perturbation theory in our DFT code with PBEsol+U, on the crystal as relaxed in PBEsol+U, with a U of 3.5 eV on Fe, so the longitudinal modes and the highest frequency are less sure than the rest.", "The zone's boundary is listed only where a wave doubles the cell.", "The forces are those of its calculated ferrimagnetic order at 0 K.", "The dispersion's lines are in the reciprocal axes of the conventional cell, and run from Γ up to the wave that doubles the primitive cell. A point with * is interpolated, which is least sure for the lowest branches, and can make a real mode imaginary. At ζ = 0 the longitudinal modes have their shift for that direction. Only the lowest and the highest modes are listed, and … stands for the rest.", "A negative frequency is an imaginary one.", "The remaining notes are on the crystal's structure and ground state.", "In our tests on oxides, the gap in r²SCAN with a U missed measured ones by 0.5 eV on average, and was about as often too wide as too narrow.", "r²SCAN+U can choose the wrong magnetic order, or give one to a crystal that really has none."], "caution": "Some of these results are doubtful; see the notes after them.", "structure": {"cell": {"a": 5.912, "c": 23.184}, "sites": [["Ba", "2c", "1/3", "2/3", 0.25], ["Fe", "2a", 0, 0, 0], ["Fe", "2b", 0, 0, 0.25], ["Fe", "4f", "1/3", "2/3", 0.5273], ["Fe", "4f", "1/3", "2/3", 0.6904], ["Fe", "12k", 0.1686, 0.3372, 0.1083], ["O", "4e", 0, 0, 0.1514], ["O", "4f", "1/3", "2/3", 0.0548], ["O", "6h", 0.818, 0.636, 0.25], ["O", "12k", 0.1566, 0.3132, 0.5521], ["O", "12k", 0.4977, -0.0046, 0.1494]], "relaxed_in": "r²SCAN+U (U = 2.5 eV on Fe)", "starting_structure": "a measured one from the Crystallography Open Database"}, "values": {"has_imaginary_modes": true, "most_imaginary_frequency_cm-1": -39, "most_imaginary_at": "M", "highest_frequency_cm-1": 726, "optical_frequencies_at_gamma_cm-1": [-24, 43, 51, 51, 52, 52, 90, 90, 90, 90, 97, 98, 103, 103, 118, 123, 123, 129, 129, 130, 130, 136, 136, 145, 167, 167, 168, 168, 173, 173, 173, 173, 175, 175, 178, 178, 186, 186, 186, 186, 186, 187, 187, 197, 204, 211, 211, 212, 213, 213, 214, 217, 227, 227, 229, 229, 241, 241, 247, 247, 250, 250, 257, 262, 262, 272, 272, 276, 276, 285, 285, 285, 285, 286, 286, 287, 287, 295, 296, 296, 300, 314, 317, 317, 318, 318, 322, 322, 323, 323, 326, 329, 331, 340, 340, 342, 348, 348, 350, 350, 354, 354, 355, 356, 360, 360, 385, 385, 388, 388, 392, 392, 397, 397, 399, 410, 411, 417, 418, 418, 418, 418, 418, 418, 419, 419, 446, 446, 447, 447, 448, 448, 449, 449, 451, 451, 451, 451, 452, 461, 463, 471, 487, 492, 493, 505, 509, 529, 529, 530, 530, 532, 532, 532, 532, 541, 541, 542, 542, 542, 542, 544, 544, 571, 571, 571, 571, 592, 601, 601, 603, 603, 604, 604, 605, 605, 610, 610, 658, 666, 666, 680, 682, 685, 687, 689, 691, 717, 717], "frequencies_at_zone_boundary_cm-1": {"M": [-39, -36, 86, 88, 93, 95, 98, 100, 111, 112, 119, 119, 123, 126, 132, 134, 136, 136, 137, 137, 138, 138, 142, 146, 148, 159, 159, 165, 166, 168, 168, 171, 178, 184, 188, 192, 193, 197, 197, 203, 205, 208, 210, 211, 216, 220, 221, 221, 227, 229, 232, 232, 239, 239, 241, 242, 246, 247, 249, 251, 254, 254, 254, 258, 259, 259, 262, 269, 269, 273, 276, 278, 278, 281, 282, 283, 286, 289, 290, 292, 293, 298, 298, 301, 303, 308, 308, 311, 314, 319, 325, 327, 327, 328, 331, 332, 333, 334, 334, 336, 336, 337, 343, 346, 352, 358, 364, 365, 366, 366, 372, 374, 376, 380, 389, 392, 394, 395, 395, 404, 405, 415, 416, 418, 418, 419, 423, 424, 424, 424, 425, 425, 434, 435, 439, 439, 455, 457, 463, 471, 472, 475, 477, 478, 492, 494, 496, 503, 507, 509, 524, 524, 527, 528, 529, 530, 531, 532, 548, 549, 555, 556, 559, 566, 569, 570, 570, 579, 584, 585, 586, 588, 589, 594, 621, 628, 628, 630, 634, 634, 649, 653, 659, 661, 662, 666, 667, 675, 689, 692, 726, 726], "L": [-38, -38, 87, 87, 94, 94, 99, 99, 111, 111, 119, 119, 125, 125, 133, 133, 134, 134, 137, 137, 139, 139, 144, 144, 151, 151, 165, 165, 166, 166, 170, 170, 181, 181, 192, 192, 194, 194, 198, 198, 210, 210, 212, 212, 215, 215, 221, 221, 228, 228, 233, 233, 236, 236, 245, 245, 246, 246, 251, 251, 254, 254, 256, 256, 257, 257, 267, 267, 270, 270, 277, 277, 280, 280, 282, 282, 288, 288, 290, 290, 296, 296, 299, 299, 306, 306, 310, 310, 317, 317, 326, 326, 327, 327, 331, 331, 333, 333, 336, 336, 336, 336, 344, 344, 356, 356, 362, 362, 369, 369, 373, 373, 377, 377, 391, 391, 395, 395, 397, 397, 412, 412, 415, 415, 419, 419, 424, 424, 425, 425, 426, 426, 435, 435, 437, 437, 458, 458, 468, 468, 471, 471, 477, 477, 494, 494, 499, 499, 508, 508, 524, 524, 528, 528, 529, 529, 531, 531, 549, 549, 555, 555, 561, 561, 570, 570, 575, 575, 584, 584, 587, 587, 592, 592, 623, 623, 630, 630, 634, 634, 651, 651, 659, 659, 663, 663, 672, 672, 690, 690, 726, 726], "A": [27, 27, 27, 27, 44, 44, 52, 52, 73, 73, 73, 73, 100, 100, 100, 100, 122, 122, 123, 123, 129, 129, 132, 132, 132, 132, 163, 163, 169, 169, 169, 169, 171, 171, 171, 171, 177, 177, 177, 177, 186, 186, 186, 186, 186, 186, 204, 204, 212, 212, 212, 212, 212, 212, 229, 229, 229, 229, 242, 242, 244, 244, 244, 244, 253, 253, 253, 253, 276, 276, 283, 283, 283, 283, 285, 285, 285, 285, 289, 289, 289, 289, 307, 307, 317, 317, 318, 318, 318, 318, 323, 323, 332, 332, 332, 332, 333, 333, 349, 349, 349, 349, 352, 352, 357, 357, 357, 357, 386, 386, 386, 386, 395, 395, 395, 395, 401, 401, 410, 410, 418, 418, 418, 418, 419, 419, 419, 419, 446, 446, 447, 447, 449, 449, 449, 449, 451, 451, 451, 451, 454, 454, 467, 467, 487, 487, 496, 496, 507, 507, 530, 530, 530, 530, 532, 532, 532, 532, 542, 542, 542, 542, 544, 544, 544, 544, 571, 571, 571, 571, 602, 602, 602, 602, 605, 605, 605, 605, 610, 610, 658, 658, 666, 666, 681, 681, 687, 687, 691, 691, 717, 717]}, "dispersion_cm-1": {"(ζ, 0, 0)": {"ζ = 0": [-24, 0, 0, 0, 43, 51, 51, 52, 52, 90, 90, 90, 91, 97, 98, 103, 103, 118, 123, 123, 129, 129, "…", 687, 689, 691, 717, 717], "ζ = 1/4*": [-37, -23, 59, 61, 74, 80, 83, 85, 94, 95, 104, 107, 107, 111, 121, "…", 677, 690, 690, 722, 722], "ζ = 1/2": [-39, -36, 86, 88, 93, 95, 98, 99, 111, 112, 119, 119, 123, 126, 132, "…", 675, 689, 692, 726, 726]}, "(ζ, ζ, 0)": {"ζ = 0": [-24, 0, 0, 0, 43, 51, 51, 52, 52, 90, 90, 90, 91, 97, 98, 103, 103, 118, 123, 123, 129, 129, "…", 687, 689, 691, 717, 717], "ζ = 1/3*": [-39, -38, 92, 92, 93, 94, 95, 95, 128, 129, 131, 131, 131, 131, 138, 138, 143, 149, 149, 150, 151, "…", 661, 663, 687, 688, 725, 725], "ζ = 1/2": [-39, -36, 86, 88, 93, 95, 98, 99, 111, 112, 119, 119, 123, 126, 132, "…", 675, 689, 692, 726, 726]}, "(0, 0, ζ)": {"ζ = 0": [0, 0, 0, 43, 44, 51, 51, 52, 52, 90, 90, 90, 90, 97, 98, 103, 103, 123, 123, 125, 129, 129, 130, 130, "…", 688, 689, 691, 717, 717], "ζ = 1/4*": [13, 13, 26, 39, 39, 44, 45, 63, 63, 75, 82, 82, 96, 96, 102, 102, 114, 123, 123, 124, 129, 129, 130, 130, "…", 688, 690, 691, 717, 717], "ζ = 1/2": [27, 27, 27, 27, 44, 44, 52, 52, 73, 73, 73, 73, 100, 100, 100, 100, 122, 122, 123, 123, 129, 129, 133, 133, 133, 133, 163, 163, 169, 169, 169, 169, 171, 171, 171, 171, 177, 177, 177, 177, 186, 186, 186, 186, 186, 186, "…", 666, 666, 681, 681, 687, 687, 691, 691, 717, 717]}}, "density_of_states": {"bin_width_cm-1": 40, "percent_of_modes": [0, 1, 5, 7, 8, 8, 8, 10, 9, 6, 8, 5, 3, 7, 5, 3, 5, 1, 1], "percent_imaginary": 0.9}, "mean_frequency_cm-1": null, "zero_point_energy_meV_per_atom": null, "vibrational_entropy_J_per_K_mol_atoms": null, "isochoric_heat_capacity_J_per_K_mol_atoms": null}, "measured": ["The measured highest Raman-active phonon that isn't an LO mode is about 720 cm⁻¹, by Raman scattering, on a film (Zhang et al., Scientific Reports, 2017).", "A measured frequency includes anharmonicity, which a harmonic one leaves out, and a mode that the measurement doesn't see can lie higher.", "Measured on BaFe12O19 (M-type hexaferrite (magnetoplumbite), P63/mmc): highest zone-centre phonon 720 cm⁻¹ (film, Raman scattering)."], "ground_state": {"method": "r²SCAN+U", "program": "our DFT code", "energy_above_hull_meV_per_atom": 0, "magnetic_order": "ferrimagnetic"}, "notes_on_the_results": {"notes": ["There are imaginary modes at 3 of the 4 wavevectors that were calculated. The lowest calculated mode is 39i cm⁻¹ at M. It has 98% of its kinetic energy on Fe, and moves the atoms mostly along c. Fe moves furthest. So the crystal would distort at 0 K, unless zero-point motion prevents it. Heat can make such a structure stable, which harmonic phonons can't show.", "The optical frequencies at Γ are without the shift of the longitudinal modes, which takes none above the highest.", "The sums over the modes don't count as values, since they need every mode to be real. With every imaginary mode, which is 1.0% of all, taken as a real one of the same size, the sums over the zone give a mean frequency of 354 cm⁻¹, a zero-point energy of 65.8 meV per atom, and at 298 K an entropy of 18.5 and a heat capacity of 19.3 J/(K·mol of atoms). The lowest gap in the spectrum runs from 509 to 520 cm⁻¹."]}, "run_times": {"this_property": ["Our DFT code, r²SCAN+U single point, 29 runs (64 atoms, 72 k-points, spin-polarised): 51 s to 8.0 min each on 16 vCPUs, summing to 2.0 h.", "Our DFT code, r²SCAN+U single point, 72 runs (128 atoms, 36 k-points, spin-polarised): 4.8 to 15 min each on 32 vCPUs, summing to 8.1 h.", "Our DFT code, PBEsol+U single point (64 atoms, 16 k-points, spin-polarised): 38 s on 4 vCPUs (AMD EPYC).", "Our DFT code, PBEsol+U single point (64 atoms, 98 k-points, spin-polarised): 47 s on 16 vCPUs (Intel Xeon).", "Our DFT code, PBEsol+U relaxation (64 atoms, 16 k-points, spin-polarised, 5 steps): 53 s on 16 vCPUs (AMD EPYC).", "Our DFT code, PBEsol+U single point with band energies, 3 runs (64 atoms, 98 k-points, spin-polarised): from 41 s (bands at 3 k-points) to 79 s (bands at 28 k-points) on 16 vCPUs (AMD EPYC), summing to 3.2 min.", "Our DFT code, PBEsol+U DFPT permittivity and Born charges with their ground state (64 atoms, 50 k-points, 72-point k-mesh for the field's response in a reduced basis, spin-polarised): 16 min on 32 vCPUs (AMD EPYC).", "phonopy, phonon spectrum and thermal properties from given force constants (64 atoms): 31 s on 4 vCPUs (Intel Xeon).", "phonopy, phonon density of states from given force constants (64 atoms): 4 s on 4 vCPUs (Intel Xeon).", "phonopy, phonon dispersion from given force constants (64 atoms): 4 s on 4 vCPUs (Intel Xeon).", "Together these used 301 vCPU-hours."]}}